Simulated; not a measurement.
{"formula": "CaPt2Si4", "space_group": "Pnma", "property": "electric field gradients and quadrupole couplings", "method": {"name": "r²SCAN", "program": "dft", "known_error": "These runs use's own PAW data, which differ from the ground state's."}, "notes": ["The gradients are for atoms at rest. Vzz is the tensor's principal value of largest size. A coupling is the size of eQVzz/h, for the isotope's tabulated quadrupole moment Q (Stone, IAEA, INDC(NDS)-0833, 2021). A site's number counts its element's sites in the structure's order.", "Spin–orbit coupling is left out, which can move the gradients at and beside Pt. In our tests it moved some heavy elements' by next to nothing, and Bi's in Bi₂Se₃ by over half."], "caution": "Some of these results are doubtful; see the notes after them.", "structure": {"cell": {"a": 16.303, "b": 4.263, "c": 6.487}, "sites": [["Ca", "4c", 0.1428, 0.25, 0.0125], ["Pt", "4c", 0.2119, 0.25, 0.5375], ["Pt", "4c", 0.471, 0.25, 0.7481], ["Si", "4c", 0.0627, 0.25, 0.454], ["Si", "4c", 0.3111, 0.25, 0.2313], ["Si", "4c", 0.3197, 0.25, 0.8315], ["Si", "4c", 0.4627, 0.25, 0.361]], "relaxed_in": "r²SCAN", "starting_structure": "a calculated one from the Alexandria database"}, "values": {"sites": {"Ca": {"Vzz_1e21_V_per_m2": 1.22, "asymmetry": 0.1, "isotope": "43Ca", "quadrupole_coupling_size_MHz": 1.21, "highest_NQR_line_MHz": 0.258}, "Pt1": {"Vzz_1e21_V_per_m2": 5.89, "asymmetry": 0.0, "Vzz_axis": "towards a neighbouring Si"}, "Pt2": {"Vzz_1e21_V_per_m2": -2.65, "asymmetry": 0.71, "Vzz_axis": "towards a neighbouring Si"}, "Si1": {"Vzz_1e21_V_per_m2": 2.04, "asymmetry": 0.87}, "Si2": {"Vzz_1e21_V_per_m2": 2.29, "asymmetry": 0.58}, "Si3": {"Vzz_1e21_V_per_m2": -1.47, "asymmetry": 0.47}, "Si4": {"Vzz_1e21_V_per_m2": 2.28, "asymmetry": 0.25}}}, "ground_state": {"method": "r²SCAN", "program": "dft", "energy_above_hull_meV_per_atom": 106, "magnetic_order": "none"}, "notes_on_the_results": {"notes": ["At Pt1, a coarser mesh of k-points changes the gradient by 5%.", "At Pt2, a coarser mesh of k-points changes the gradient by 9%.", "By Löwdin's projections in the DFT code, Pt1's d orbitals hold 8.88 electrons, and dxy + dx²−y² − (dxz + dyz)/2 − dz² is +0.02, with z along the axis of Vzz; Pt2's d orbitals hold 8.87 electrons, and dxy + dx²−y² − (dxz + dyz)/2 − dz² is +0.01, with z along the axis of Vzz. These counts move charge from anions to cations, so they compare only between sites with like neighbours, and to about 0.03 electron. A positive imbalance makes Vzz more positive, but uneven p orbitals, which aren't counted, often outweigh it.", "The gradient at Pt1 and Pt2 is what is left of large parts that cancel.", "At Ca, Si1, Si2, Si3 and Si4, a coarser mesh of k-points may change the gradient by up to a quarter, or by 0.04 × 10²¹ V/m² where it is small.", "We haven't compared a gradient at Pt1 and Pt2 with measurement, so the known error doesn't cover it.", "Where the asymmetry is near 1, Vzz's sign and axis say little."]}, "run_times": {"this_property": ["r²SCAN single point with electric field gradients (28 atoms, 216 k-points): 1.9 min on 4 vCPUs (Intel Xeon).", "r²SCAN single point with electric field gradients on a coarser k-mesh as a check (28 atoms, 120 k-points): 1.7 min on 4 vCPUs (Intel Xeon).", "r²SCAN single point (28 atoms, 192 k-points): 38 s on 16 vCPUs (Intel Xeon).", "Together these used 25 vCPU-minutes."]}}